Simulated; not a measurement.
{"formula": "BaNiC2", "space_group": "Amm2", "property": "Seebeck coefficient against doping and temperature", "of": {"carriers": "holes"}, "method": {"name": "Boltzmann equation at a constant relaxation time, on HSE06's bands with spin–orbit coupling, as our own script fitted them to its levels and r²SCAN's", "program": "The DFT code and BoltzTraP2 26.3.1", "known_error": "In our tests on 16 doped crystals with gaps under 1 eV in r²SCAN, it missed 66 measured coefficients by 20 μV/K in the median, and nine in ten by under 70."}, "notes": ["BoltzTraP2 interpolated the bands from 579 k-points that symmetry leaves distinct, and misses further points near the edges by about 1 meV.", "Each mass is that of one parabolic band with as many holes and the same conductivity or Seebeck coefficient. Those are of the holes alone, and count the undoped crystal's own among them.", "The values without an axis are for grains of all orientations side by side.", "While one sign of carrier conducts, the coefficient depends on how the relaxation time changes with energy, and not on its length. The second set of values has scattering in proportion to the density of states, which in doped crystals missed measurements by more, nearly always falling short, and sometimes had the wrong sign.", "Doping only moves the Fermi level in the static crystal's bands, which is crude at 10²¹ per cm³. Phonon drag and polarons are left out, and whether the crystal can be so doped or so heated isn't calculated.", "The remaining notes are on the crystal's structure and ground state.", "In an intermetallic compound, boride, carbide or silicide of a transition metal, the gap in r²SCAN can be too wide as well as too narrow."], "caution": "Some of these results are doubtful; see the notes after them.", "structure": {"cell": {"a": 4.395, "b": 4.628, "c": 6.192}, "sites": [["Ba", "2a", 0, 0, 0], ["Ni", "2b", 0.5, 0, 0.3761], ["C", "4e", 0.5, 0.1431, 0.6822]], "relaxed_in": "r²SCAN", "starting_structure": "a calculated one from the Alexandria database"}, "values": {"net_doping_per_cm3": [1e+18, 1e+19, 1e+20, 1e+21], "seebeck_coefficient_microvolt_per_K": {"300 K": [481, 288, 127, 51], "600 K": [592, 406, 224, 97], "900 K": [144, 432, 291, 137]}, "seebeck_coefficient_with_scattering_by_density_of_states_microvolt_per_K": {"300 K": [416, 224, 69, 10], "600 K": [511, 317, 136, 29], "900 K": [356, 366, 192, 54]}, "seebeck_coefficient_by_axis_microvolt_per_K": {"a": {"300 K": [468, 274, 117, 32], "600 K": [546, 383, 201, 61], "900 K": [-314, 276, 251, 86]}, "b": {"300 K": [487, 294, 133, 53], "600 K": [601, 414, 231, 98], "900 K": [170, 442, 297, 139]}, "c": {"300 K": [480, 287, 125, 52], "600 K": [594, 404, 222, 102], "900 K": [326, 456, 293, 143]}}, "conductivity_over_relaxation_time_1e18_per_ohm_m_s": {"300 K": [0.036, 0.36, 3.5, 28], "600 K": [0.034, 0.33, 3.2, 27], "900 K": [0.13, 0.32, 2.9, 25]}, "conductivity_over_relaxation_time_by_axis_1e18_per_ohm_m_s": {"a": {"300 K": [0.013, 0.13, 1.1, 6.9], "600 K": [0.011, 0.1, 0.96, 6.1], "900 K": [0.071, 0.098, 0.77, 5.1]}, "b": {"300 K": [0.04, 0.4, 4.0, 37], "600 K": [0.04, 0.39, 3.9, 35], "900 K": [0.15, 0.4, 3.6, 32]}, "c": {"300 K": [0.055, 0.55, 5.2, 41], "600 K": [0.05, 0.5, 4.8, 39], "900 K": [0.16, 0.47, 4.3, 37]}}, "undoped_seebeck_coefficient_microvolt_per_K": {"600 K": 70, "900 K": 25}, "undoped_seebeck_coefficient_with_scattering_by_density_of_states_microvolt_per_K": {"600 K": 520, "900 K": 314}, "undoped_seebeck_coefficient_by_axis_microvolt_per_K": {"a": {"600 K": -456, "900 K": -408}, "b": {"600 K": 92, "900 K": 53}, "c": {"600 K": 335, "900 K": 239}}, "undoped_conductivity_over_relaxation_time_1e18_per_ohm_m_s": {"600 K": 0.0051, "900 K": 0.12}, "undoped_conductivity_over_relaxation_time_by_axis_1e18_per_ohm_m_s": {"a": {"600 K": 0.0033, "900 K": 0.078}, "b": {"600 K": 0.0059, "900 K": 0.14}, "c": {"600 K": 0.006, "900 K": 0.14}}, "undoped_carriers_of_each_sign_per_cm3": {"600 K": 8.8e+16, "900 K": 2.2e+18}, "fermi_level_below_the_valence_band_top_eV": {"300 K": [-0.08, -0.01, 0.08, 0.27], "600 K": [-0.22, -0.1, 0.04, 0.25], "900 K": [-0.31, -0.21, -0.02, 0.22]}, "conductivity_mass_in_electron_masses": {"300 K": [0.78, 0.78, 0.82, 1.0], "600 K": [0.85, 0.85, 0.88, 1.1], "900 K": [0.95, 0.95, 0.97, 1.1]}, "seebeck_mass_in_electron_masses": {"300 K": [0.91, 0.92, 1.0, 1.7], "600 K": [1.2, 1.2, 1.3, 1.7], "900 K": [1.4, 1.4, 1.5, 1.8]}, "highest_power_factor_over_relaxation_time_1e10_W_per_m_K2_s": {"300 K": 7.4, "600 K": 25, "900 K": 47}, "doping_at_that_power_factor_per_cm3": {"300 K": 6e+20, "600 K": 9e+20, "900 K": 1e+21}, "seebeck_coefficient_at_that_power_factor_microvolt_per_K": {"300 K": 64, "600 K": 100, "900 K": 137}, "with_a_coefficient_of_at_least_100_microvolt_per_K": {"highest_power_factor_over_relaxation_time_1e10_W_per_m_K2_s": {"300 K": 6.3}, "doping_at_that_power_factor_per_cm3": {"300 K": 2e+20}, "seebeck_coefficient_at_that_power_factor_microvolt_per_K": {"300 K": 100}}, "gap_of_these_bands_eV": 0.77}, "ground_state": {"method": "r²SCAN", "program": "dft", "energy_above_hull_meV_per_atom": 51, "magnetic_order": "none"}, "notes_on_the_results": {"notes": ["The bands are r²SCAN's, corrected by a fit to HSE06's own levels at 104 k-points. Near the edges the fit misses a point that is left out of it by about 6 meV, on average.", "The bands have a gap of 0.77 eV, against a gap of 0.35 eV in r²SCAN with spin–orbit coupling.", "Within 0.3 eV of their top, the valence bands have maxima at a point near k = (0.5, 0.21, 0) (2 valleys, in one spin–orbit branch) and at a point near k = (0.5, 0.23, 0) (2 valleys, in one spin–orbit branch, 0.13 eV lower). Here k is in the reciprocal axes of the conventional cell. Valleys with a barrier of under 15 meV between them count as one. Where the coupling parts the spins, a valley that is named for a point may lie beside it.", "The undoped crystal's own electrons and holes change the coefficient by 10 μV/K or more up to 10¹⁸ per cm³ at 600 K and up to 10¹⁹ at 900 K, and the second set's often at heavier doping and lower temperature too. Those values hang on the gap, and on giving electrons and holes the same relaxation time.", "The undoped values hang on the gap, and the coefficient above all on the assumption that electrons and holes have the same relaxation time. At 600 K they hold only for a perfect crystal, since a real one's defects can outnumber so few carriers. At 300 K the gap is too wide for the sums to give them.", "The highest power factor is sought among the dopings of 10¹⁷ to 10²¹ per cm³ that give the coefficient the carriers' own sign, and leave the Fermi level within 0.5 eV of the gap. At 900 K it is still rising at one of those limits. At 300 K its coefficient is under 100 μV/K in size, so the carriers' own conduction of heat would leave a poor thermoelectric.", "The remaining notes are on the crystal's structure and ground state.", "Another structure of this formula, one from our own calculations in space group P4/nmm, lies 22 meV per atom below the crystal."]}, "run_times": {"this_property": ["r²SCAN+SOC single point with band energies, 3 runs (4 atoms, 320 k-points): from 11 s (bands at 108 k-points) to 16 s (bands at 220 k-points) on 16 vCPUs, summing to 38 s.", "r²SCAN+SOC single point with band energies, 3 runs (4 atoms, 320 k-points): from 9 s (bands at 14 k-points) to 22 s (bands at 39 k-points) on 4 vCPUs, summing to 43 s.", "Gaussian-process model of a hybrid's correction to the bands, 4 runs: 2 s each on 4 vCPUs (Intel Xeon), summing to 8 s.", "HSE06+SOC single point with band energies, 3 runs (4 atoms, 180 k-points, light settings): from 38 s (bands at 25 k-points) to 43 s (bands at 20 k-points) on 16 vCPUs (AMD EPYC), summing to 2.1 min.", "BoltzTraP2, band interpolation and Boltzmann transport (4 atoms, 8 bands, 579 irreducible k-points): 11 s on 4 vCPUs (Intel Xeon).", "BoltzTraP2, band interpolation and search for valleys (4 atoms, 8 bands, 579 irreducible k-points): 6 s on 4 vCPUs (Intel Xeon).", "Together these used 48 vCPU-minutes."]}}